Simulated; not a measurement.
{"formula": "Ba2LaCu3O6", "space_group": "P4/mmm", "property": "altermagnetism and spin splitting", "method": {"name": "r²SCAN+U (U = 3 eV on Cu)", "program": "dft", "known_error": "Its classing of a given order agreed with a second analysis for all 137 antiferromagnets in our tests, so it is as sure as the calculated order and structure."}, "notes": ["The remaining notes are on the crystal's structure and ground state.", "In our tests on ten oxides and oxychlorides of divalent Cu, the gap in r²SCAN with a U missed measured ones by 0.4 eV on average, and was from 1.0 too narrow to 0.4 too wide.", "r²SCAN+U can choose the wrong magnetic order, or give one to a crystal that really has none."], "structure": {"cell": {"a": 3.917, "c": 11.947}, "sites": [["Ba", "2g", 0, 0, 0.3097], ["La", "1a", 0, 0, 0], ["Cu", "1d", 0.5, 0.5, 0.5], ["Cu", "2h", 0.5, 0.5, 0.1515], ["O", "2h", 0.5, 0.5, 0.3485], ["O", "4i", 0, 0.5, 0.1325]], "relaxed_in": "r²SCAN+U (U = 3 eV on Cu)", "starting_structure": "a calculated one from the Materials Project"}, "values": {"is_altermagnet": false, "largest_spin_moment_within_a_sphere_μB": 0.59}, "ground_state": {"method": "r²SCAN+U", "program": "dft", "energy_above_hull_meV_per_atom": 0, "magnetic_order": "antiferromagnetic"}, "notes_on_the_results": {"notes": ["In the calculated order, spins are opposed in all of the Cu2–Cu2 pairs at 3.62 Å and in all at 3.92 Å. An element's sites are numbered as they come in the structure. The real crystal's pattern can be another.", "It isn't an altermagnet, since a translation takes one spin's atoms to the other's, which makes the two spins' bands the same at every k-point. None of the orders that were searched is one."]}}